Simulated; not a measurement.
{"formula": "Mn7Ru6", "space_group": "C2", "property": "Mössbauer parameters", "of": {"nucleus": "99Ru"}, "method": {"name": "r²SCAN", "program": "dft", "known_error": "In our tests its isomer shifts missed 11 measured ones by 0.06 mm/s on average, of a range of 1.9."}, "notes": ["The parameters are for atoms at rest. Velocities are for the γ ray of 89.4 keV. The coupling is eQVzz, for the excited level's tabulated quadrupole moment Q of +231 mb (Stone, IAEA, INDC(NDS)-0833, 2021). A site's number counts its element's sites in the structure's order.", "The hyperfine field rests on the calculated magnetic order, leaves out its orbital and dipolar parts, which can be as large, and isn't given as a value. In our tests on two oxides, with parallel spins, it was 0.9 and 2.9 times the measured one.", "The isomer shift is against Ru metal, from the density at the nucleus by a straight line that is fitted to the measured shifts of 11 sites. Four of those are complex ions, which we calculated in salts of our own choice. We haven't compared this nucleus's calculated couplings with measured ones.", "The gradients are those of the magnetic state, whose order, uneven filling of the orbitals or slight distortion can give a site a gradient or an asymmetry that the structure's symmetry forbids.", "Where the asymmetry is near 1, the signs and Vzz's axis say little.", "The remaining notes are on the crystal's structure and ground state.", "r²SCAN can give a metal moments that are too large, or that the real one lacks, and can choose the wrong order.", "r²SCAN's large moments on Mn made several metals' volumes over 5% too large in our tests."], "caution": "The crystal's structure or ground state is in some doubt; see the notes after the results.", "values": {"sites": {"Ru1": {"isomer_shift_mm_per_s": -0.06, "quadrupole_coupling_mm_per_s": 0.28, "Vzz_1e21_V_per_m2": 3.63, "asymmetry": 0.36, "Vzz_axis": "towards a neighbouring Ru", "contact_hyperfine_field_T": null}, "Ru2": {"isomer_shift_mm_per_s": -0.23, "quadrupole_coupling_mm_per_s": 0.26, "Vzz_1e21_V_per_m2": 3.41, "asymmetry": 0.94, "Vzz_axis": "towards a neighbouring Mn", "contact_hyperfine_field_T": null}, "Ru3": {"isomer_shift_mm_per_s": -0.12, "quadrupole_coupling_mm_per_s": -0.54, "Vzz_1e21_V_per_m2": -7.03, "asymmetry": 0.86, "Vzz_axis": "at 30° to its shortest bond (to Mn)", "contact_hyperfine_field_T": null}}, "mean_isomer_shift_mm_per_s": -0.14}, "structure": {"cell": {"a": 8.464, "b": 4.758, "c": 9.039, "beta": 108.95}, "sites": [["Mn", "2a", 0, 0, 0], ["Mn", "4c", 0.0961, 0.9691, 0.7729], ["Mn", "4c", 0.1556, 0.7233, 0.2479], ["Mn", "4c", 0.1672, 0.2308, 0.241], ["Ru", "4c", 0.0525, 0.4561, 0.6406], ["Ru", "4c", 0.1489, 0.5063, 0.965], ["Ru", "4c", 0.1567, 0.9877, 0.4978]], "relaxed_in": "r²SCAN", "starting_structure": "a calculated one from the Alexandria database"}, "ground_state": {"method": "r²SCAN", "program": "dft", "energy_above_hull_meV_per_atom": 209, "magnetic_order": "antiferromagnetic"}, "notes_on_the_results": {"notes": ["At Ru1 the calculation gives a contact hyperfine field of size 7.4 T.", "At Ru2 the calculation gives a contact hyperfine field of size 9.7 T.", "At Ru3 the calculation gives a contact hyperfine field of size 7.4 T.", "By Löwdin's projections, Ru1's d orbitals hold 7.34 electrons, and dxy + dx²−y² − (dxz + dyz)/2 − dz² is +0.16, with z along the axis of Vzz; Ru2's d orbitals hold 7.39 electrons, and dxy + dx²−y² − (dxz + dyz)/2 − dz² is +0.08, with z along the axis of Vzz; Ru3's d orbitals hold 7.33 electrons, and dxy + dx²−y² − (dxz + dyz)/2 − dz² is −0.18, with z along the axis of Vzz. These counts move charge from anions to cations, so they compare only between sites with like neighbours, and to about 0.03 electron. A positive imbalance makes Vzz more positive, but uneven p orbitals, which aren't counted, often outweigh it.", "The remaining notes are on the crystal's structure and ground state.", "The crystal's relaxation began in space group R-3m with 13 atoms in the primitive cell, and didn't keep that symmetry.", "A non-collinear magnetic order, of which none was calculated, is likely to be lower."]}, "run_times": {"this_property": ["r²SCAN single point with electric field gradients, 2 runs (26 atoms, spin-polarised): 70 s (144 k-points) and 6.2 min (300 k-points) on 16 vCPUs.", "r²SCAN single point (26 atoms, 270 k-points, spin-polarised): 4.9 min on 16 vCPUs (Intel Xeon).", "Together these used 3.3 vCPU-hours."]}}